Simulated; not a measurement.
{"formula": "NbRuIrPt", "space_group": "Pmmm", "property": "optical response and colour of a metal", "method": {"name": "r²SCAN", "program": "dft", "known_error": "In our tests on 21 metals, its reflectance near 633 nm missed the measured one by 4 percentage points in the median, but by 19 to 28 in copper, TiN and AuAl₂, and in an earlier test by 38 in VN."}, "notes": ["The spectrum is that of independent particles, without local fields or spin–orbit coupling. The free electrons' damping isn't calculated, but taken as 0.1 eV. The transitions between bands are smeared by 0.1 eV, and their lifetimes, which would smooth peaks and dips, are left out.", "A reflectance is a flat surface's at normal incidence, and the colour is that of its mirror reflection in daylight. They and ε are means over polarisations. The film is free-standing and has that mean ε, and the sunlight is AM1.5G. The sphere is far smaller than the wavelength, and a value for a range is a mean over photon energy.", "The lowest plasmon is taken as the first energy at which ε₁ rises through zero with an ε₂ under 2, or under 5 if that zero is sharp. The strongest peak of energy loss can lie far higher. Over 8 eV ε₁ often grazes zero, so the plasmon can be many eV wide, and another zero could have counted. Its energy hasn't been tested against measurement."], "values": {"unscreened_plasma_energy_of_free_electrons_eV": 5.56, "least_unscreened_plasma_energy_over_polarisations_eV": 5.11, "polarisation_of_plasmon_and_onset": "along c", "lowest_plasmon_eV": 13.23, "interband_onset_eV": null, "reflectance_percent": {"450 nm": 65, "550 nm": 64, "633 nm": 64, "650 nm": 64}, "permittivity_at_633_nm": {"ε1": 15, "ε2": 52}, "interband_ε2": {"0.5 eV": 20, "0.75 eV": 24, "1 eV": 31, "1.25 eV": 32, "1.5 eV": 40, "2 eV": 51, "3 eV": 34, "5 eV": 9.6}, "colour_CIELAB": {"L*": 84, "a*": 0, "b*": -1, "C*": 1}, "sunlight_absorbed_by_an_opaque_piece_percent": 37, "daylight_through_a_10_nm_film_percent": 8, "width_of_hyperbolic_range_eV": 0.0, "absorption_of_a_small_sphere_in_water_um2_per_um3": {"400 to 700 nm": 6.2, "700 to 1350 nm": 2.7}, "mean_interband_ε2_from_800_to_2500_nm": 30}, "structure": {"cell": {"a": 3.828, "b": 3.909, "c": 3.977}, "sites": [["Nb", "1a", 0, 0, 0], ["Ru", "1f", 0.5, 0.5, 0], ["Ir", "1d", 0.5, 0, 0.5], ["Pt", "1g", 0, 0.5, 0.5]], "relaxed_in": "r²SCAN", "starting_structure": "a calculated one from the Alexandria database"}, "ground_state": {"method": "r²SCAN", "program": "dft", "energy_above_hull_meV_per_atom": 5, "magnetic_order": "none"}, "notes_on_the_results": {"notes": ["The free electrons' plasma energy is 5.56 eV (5.1 along a, 5.4 along b and 6.1 along c). The plasmon is given for light polarised along c, where the crystal conducts best. That polarisation's ε₁ first rises through zero at 1.17 eV, but with an ε₂ of 27 that is too damped to count as a plasmon. The lowest zero that is sharp, or has little loss, is the plasmon at 13.23 eV.", "Up to 8 eV, the mean ε₂ of the transitions between bands has a local peak of 51 at 2.0 eV. For light polarised along c, the ε₂ of the transitions between bands is already over 1 at 0.3 eV, the lowest energy that is looked at, so no onset is given. A clear window, in which it stays under 1 just above the plasmon, is looked for only where the plasmon lies under 5 eV.", "At 633 nm, depending on the polarisation, it reflects 67% along a, 66% along b and 59% along c, a contrast of 8 points.", "The absorption of a small sphere of it in water has no strong, clear peak between 0.5 and 5 eV, but rises to 36 μm² per μm³ by 5 eV. The sphere's plasmon needs ε₁ near −3.5 and a small ε₂.", "From 2.21 eV to 2.81 eV, ε₁ is negative for one polarisation and positive for another, and that is the widest of several such stretches. But to count as hyperbolic it has to be larger in size than ε₂ in both, and no such range is 0.05 eV wide. Within that stretch it comes nearest at 2.59 eV, where ε is −6.4 + 46i along a, −4.7 + 42i along b and 5.1 + 37i along c."]}, "run_times": {"this_property": ["r²SCAN single point with independent-particle optics (4 atoms, 972 k-points, 72 bands, k·p interpolation between the k-points): 73 s on 4 vCPUs (AMD EPYC)."]}}